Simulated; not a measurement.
{"formula": "Ti2VAu", "space_group": "Ama2", "property": "Mössbauer parameters", "of": {"nucleus": "197Au"}, "method": {"name": "r²SCAN", "program": "dft", "known_error": "Those of linear gold(I) were 11 to 38% too small, and those of square-planar gold(III) up to 1.9 mm/s off, most of all where the measured one is near zero. These runs use the DFT code's usual PAW data, as the ground state did."}, "notes": ["The hyperfine field rests on the calculated magnetic order, leaves out its orbital and dipolar parts, which can be as large, and isn't given as a value. It has hardly been tested at this nucleus, and may be several times off.", "Spin–orbit coupling is left out, which can move the gradients at and beside Au. In our tests it moved some heavy elements' by next to nothing, and Bi's in Bi₂Se₃ by over half.", "The gradients are those of the magnetic state, whose order, uneven filling of the orbitals or slight distortion can give a site a gradient or an asymmetry that the structure's symmetry forbids.", "The line was fitted to shifts from −1.47 to +2.45 mm/s, so one outside that range may be further off.", "The remaining notes are on the crystal's structure and ground state.", "r²SCAN can give a metal moments that are too large, or that the real one lacks, and can choose the wrong order."], "structure": {"cell": {"a": 5.013, "b": 7.155, "c": 7.099}, "sites": [["Ti", "4a", 0, 0, 0], ["Ti", "4b", 0.25, 0.1277, 0.3902], ["V", "4b", 0.25, 0.3786, 0.1399], ["Au", "4b", 0.25, 0.2581, 0.7598]], "relaxed_in": "r²SCAN", "starting_structure": "a calculated one from the Open Quantum Materials Database"}, "values": {"sites": {"Au": {"isomer_shift_mm_per_s": null, "quadrupole_splitting_mm_per_s": 0.39, "Vzz_1e21_V_per_m2": 3.41, "asymmetry": 0.69, "Vzz_axis": "at 88° to its shortest bond (to Ti)", "contact_hyperfine_field_T": null}}}, "ground_state": {"method": "r²SCAN", "program": "dft", "energy_above_hull_meV_per_atom": 0, "magnetic_order": "antiferromagnetic"}, "notes_on_the_results": {"notes": ["The parameters are for atoms at rest. Velocities are for the γ ray of 77.3 keV. The splitting has the sign of eQVzz, for the ground level's tabulated quadrupole moment Q of +547 mb (Stone, IAEA, INDC(NDS)-0833, 2021).", "At Au the isomer shift comes out as +5.91 mm/s.", "At Au the calculation gives a contact hyperfine field of size 26.8 T.", "By Löwdin's projections in the DFT code, Au's d orbitals hold 9.45 electrons, and dxy + dx²−y² − (dxz + dyz)/2 − dz² is 0.00, with z along the axis of Vzz. These counts move charge from anions to cations, so they compare only between sites with like neighbours, and to about 0.03 electron. A positive imbalance makes Vzz more positive, but uneven p orbitals, which aren't counted, often outweigh it.", "The isomer shift is against a source in Pt, from the density at the nucleus by a straight line that is fitted to the measured shifts of 12 sites. It misses those by nearly a fifth of their range, so the shift isn't given as a value."]}, "run_times": {"this_property": ["r²SCAN single point with electric field gradients (16 atoms, 756 k-points, spin-polarised): 3.4 min on 16 vCPUs (Intel Xeon).", "r²SCAN single point with electric field gradients on a coarser k-mesh as a check (16 atoms, 350 k-points, spin-polarised): 2.1 min on 16 vCPUs (Intel Xeon).", "r²SCAN single point (16 atoms, 350 k-points, spin-polarised): 78 s on 16 vCPUs (AMD EPYC).", "Together these used 1.8 vCPU-hours."]}}